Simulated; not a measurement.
{"step": "Si–Si + H₂ → Si–H + H–Si", "site": "a vacancy of O", "place": "0.7 Å into the amorphous SiO₂ from interface 1, Si(110) under SiO₂", "stack": "SiO₂ on Si(110)", "series": ["the step Si–Si + H₂ → Si–H + H–Si, at the O vacancy of amorphous SiO₂ in a stack of SiO₂ on Si(110), by its depth at interface 1, Si(110) under SiO₂"], "model": "The clean cell has 231 atoms and is 10.9 × 11.5 Å in the plane. It repeats 19 Å of Si and 12 Å of amorphous SiO₂, with no vacuum. In the plane the Si has r²SCAN's lattice constant (a = 5.444 Å). The film is one small, fully bonded network of about 2.3 g/cm³, which stands in for the glass. The channel's atoms with one, two and three bonds to O number 10, 1 and 0 at interface 1, and 10, 0 and 0 at interface 2. The cell is one of 48 networks that were annealed by switching bonds under a model of springs, with six H atoms on chosen sorts of site. The learned potential PET-MAD relaxed the lowest, and r²SCAN chose among eight for a low energy, a clean gap, a small field in the channel and a usual density. The cell was aged until 47 anneals and pushes with PET-MAD proposed nothing that r²SCAN put 0.01 eV lower. r²SCAN then relaxed its atoms and its period. A real interface has many local structures, and this is only one.", "method": "Plane-wave PAW DFT in our DFT code, with waves that fade out about a cutoff of 510 eV and end at 561, the one k-point (¼, ¼, ¼) and 0.01 eV of Gaussian smearing. A model of springs sketched routes for this step, with its possible partners and the sides from which they meet. A learned potential followed those, and proposed 3 routes. The meta-GGA r²SCAN took a single point at each one's top, and relaxed the ends of the lowest 2, with all atoms free in a fixed lattice. It ran a climbing-image nudged elastic band of five inner images on 2 of them, and the one with about the lowest top is given, with a preference for the named bonds and for low ends. The screened hybrid HSE06 then relaxed that route's ends and band again. The values in the double range-separated hybrid HISS are single points on HSE06's structures. The values in r²SCAN+rVV10 and the GGA RPBE are single points on r²SCAN's structures. The periodic images of each stage's fitted dipole are removed by this study's own model of layered dielectrics. Every functional's start, top and end were solved with a search for lower electronic states. This is one step at one site of one model, and another mechanism can be lower. The energies have no vibrations, tunnelling or temperature.", "known_errors": "Against 10 measured activation energies of H₂'s reaction with dangling bonds and of the H's loss, with zero-point terms, HSE06 was 0.35 eV off on average (16% of their size). That missed our marks, but beat predicting no change between like cases. The others' mean misses were: HISS 0.36 eV (17%), r²SCAN 0.39 eV (18%). At the Si and Ge of a channel, its barriers counted from H₂ in the gas were on average 0.33 eV too low (21%), and its energies to free an H atom 0.48 eV too high (18%). Some of the measured barriers count from H₂ dissolved in the oxide, which could move that first error by 0.1 eV (6%) either way. Those are all in Si, SiGe, SiC or SiO₂, and no other material's, passivant's or step's energy was checked. In 162 cases drawn at random, a wider search from another seed found a top over 0.1 eV lower in r²SCAN for 11, by up to 1.05 eV (65% of its barrier). In 124 cases, VASP's r²SCAN barrier on the same structures differed by 0.01 eV on average (0.9%). A site alone was relaxed once from the clean stack's structure, with no search for lower forms. ", "notes": ["In HSE06 and r²SCAN an atom over 5 Å away moves by over 0.4 Å between the ends, so the energies may include a change in the stack itself."], "conventions": "The reaction energy is the end's less the start's. Each is this route's own local minimum, with the reactants or the products side by side, and their lowest form can lie well under it. Atoms keep their numbers in the clean stack, but for added ones and the site's own H, which follow those, and z runs across the layers. Each near atom is given in one periodic image, so a bond may cross the cell's edge. An IAO charge is an atom's charge in our DFT code's intrinsic atomic orbitals.", "bonds_in_HSE06": {"broken": ["Si116–Si142", "H232–H233"], "formed": ["Si116–H233", "Si142–H232"]}, "barrier_eV": {"HSE06": 1.5, "HISS": 1.57, "r²SCAN": 1.52, "r²SCAN+rVV10": 1.55, "RPBE": 1.52}, "reverse_barrier_eV": {"HSE06": 2.48, "HISS": 2.75, "r²SCAN": 2.36, "r²SCAN+rVV10": 2.33, "RPBE": 2.16}, "reaction_energy_eV": {"HSE06": -0.97, "HISS": -1.17, "r²SCAN": -0.84, "r²SCAN+rVV10": -0.78, "RPBE": -0.63}, "eV over the neutral site alone and H₂ in the gas": {"start": {"HSE06": 0.36, "HISS": 0.31, "r²SCAN": 0.29, "r²SCAN+rVV10": 0.19, "RPBE": 0.67}, "top": {"HSE06": 1.86, "HISS": 1.88, "r²SCAN": 1.81, "r²SCAN+rVV10": 1.74, "RPBE": 2.19}, "end": {"HSE06": -0.62, "HISS": -0.87, "r²SCAN": -0.55, "r²SCAN+rVV10": -0.59, "RPBE": 0.03}}, "agreement_of_the_functionals": {"spread_of_the_barrier": "0.07 eV, or 5% of HSE06's barrier", "all_give_the_reaction_energy_one_sign": true}, "paths": {"HSE06": {"distance_along_it_angstrom": [0.0, 0.63, 1.33, 1.96, 2.95, 4.07, 5.29], "uncorrected_energy_eV": [0.0, 0.03, 0.14, 0.49, 1.51, -0.4, -0.97], "lengths_angstrom": {"Si116–Si142": [2.53, 2.55, 2.59, 2.69, 3.06, 3.46, 3.58], "Si116–H233": [3.12, 2.86, 2.65, 2.43, 2.01, 1.47, 1.48], "Si142–H232": [2.71, 2.75, 2.53, 2.22, 1.69, 1.46, 1.45], "H232–H233": [0.74, 0.74, 0.74, 0.76, 0.95, 1.66, 2.02]}}, "r²SCAN": {"distance_along_it_angstrom": [0.0, 0.83, 1.81, 2.76, 3.66, 4.47, 5.28], "uncorrected_energy_eV": [0.0, 0.07, 0.52, 1.52, 0.02, -0.69, -0.84], "lengths_angstrom": {"Si116–Si142": [2.53, 2.56, 2.7, 3.04, 3.34, 3.54, 3.57], "Si116–H233": [3.14, 2.75, 2.42, 1.99, 1.49, 1.47, 1.48], "Si142–H232": [2.73, 2.68, 2.23, 1.69, 1.47, 1.45, 1.45], "H232–H233": [0.74, 0.74, 0.76, 0.98, 1.65, 1.9, 2.04]}}}, "hydrogen's_vibrations_in_r²SCAN": {"moving_atoms_with_all_others_held": ["H232", "H233"], "harmonic_modes_per_cm": {"start": [275, 372, 420, 496, 566, 4439], "top": ["1035i", 548, 1015, 1187, 1592, 1839], "end": [601, 693, 798, 953, 2215, 2360], "H₂ in the gas": [4437]}, "zero_point_energy_to_add_eV": {"barrier": {"H": -0.024, "D": -0.017}, "top_over_H₂_in_the_gas": {"H": 0.11, "D": 0.08}, "reverse_barrier": {"H": -0.089, "D": -0.063}, "reaction_energy": {"H": 0.065, "D": 0.046}}}, "rates": {"about": "Estimates as (kT/h) exp(−barrier/kT), with any zero-point term above, and with no entropy or tunnelling. They are for atoms that already lie as at that end, so the supply of a reactant isn't in them. A barrier under 0.15 eV has none, nor has a path with no top between its ends, or an end that is held or that lies over a dip. The isotope ratio is from the harmonic partition functions of the modes above. An error of 0.1 eV is a factor of 18 at 125 °C, and of 6 at 400 °C.", "forward at 125 °C": {"log10_per_second": {"HSE06": -5.8, "HISS": -6.7, "r²SCAN": -6.0, "r²SCAN+rVV10": -6.4, "RPBE": -6.0}, "spread_in_decades": 0.9, "rate_over_that_with_D_for_every_moving_H": 2.3}, "forward at 400 °C": {"log10_per_second": {"HSE06": 2.1, "HISS": 1.6, "r²SCAN": 1.9, "r²SCAN+rVV10": 1.7, "RPBE": 1.9}, "spread_in_decades": 0.5, "rate_over_that_with_D_for_every_moving_H": 2.1}, "reverse at 125 °C": {"log10_per_second": {"HSE06": -17.3, "HISS": -20.8, "r²SCAN": -15.8, "r²SCAN+rVV10": -15.4, "RPBE": -13.3}, "spread_in_decades": 7.5, "rate_over_that_with_D_for_every_moving_H": 2.4}, "reverse at 400 °C": {"log10_per_second": {"HSE06": -4.8, "HISS": -6.8, "r²SCAN": -3.9, "r²SCAN+rVV10": -3.6, "RPBE": -2.4}, "spread_in_decades": 4.4, "rate_over_that_with_D_for_every_moving_H": 1.9}}, "electrons_in_HSE06": {"gap of Si, eV": 1.13, "start": {"iao_charges": {"H232": 0.03, "H233": -0.01, "Si142": 1.45, "Si116": -0.13}}, "top": {"iao_charges": {"H232": -0.01, "H233": 0.06, "Si142": 1.65, "Si116": -0.31}}, "end": {"iao_charges": {"H232": -0.17, "H233": -0.09, "Si142": 1.56, "Si116": 0.01}}}, "ends_in_HSE06": {"start": [{"atom": "H232", "bonds_angstrom": {"H233": 0.741}}, {"atom": "H233", "bonds_angstrom": {"H232": 0.741}}, {"atom": "Si142", "bonds_angstrom": {"O207": 1.624, "O171": 1.64, "O175": 1.661, "Si116": 2.532}, "bond_angles_degrees": [101.2, 102.8, 104.6, 105.9, 108.2, 132.0]}, {"atom": "Si116", "bonds_angstrom": {"Si114": 2.363, "Si115": 2.425, "Si108": 2.512, "Si142": 2.532}, "bond_angles_degrees": [98.6, 99.8, 101.8, 110.8, 112.1, 132.8]}], "end": [{"atom": "H232", "bonds_angstrom": {"Si142": 1.451}}, {"atom": "H233", "bonds_angstrom": {"Si116": 1.477}}, {"atom": "Si142", "bonds_angstrom": {"H232": 1.451, "O171": 1.622, "O207": 1.625, "O175": 1.627}, "bond_angles_degrees": [104.3, 106.2, 107.2, 109.7, 113.1, 116.0]}, {"atom": "Si116", "bonds_angstrom": {"H233": 1.477, "Si108": 2.354, "Si114": 2.359, "Si115": 2.385}, "bond_angles_degrees": [93.7, 107.6, 108.8, 113.9, 115.0, 116.4]}]}, "near_atoms_in_HSE06_angstrom": {"start": {"H233": [-1.0, -1.01, 0.97], "H232": [-0.41, -1.44, 0.92], "Si142": [0.26, 1.18, 1.07], "Si116": [-0.39, 0.96, -1.36], "O171": [-1.17, 1.23, 1.88], "O175": [1.2, 0.23, 2.06], "Si114": [-1.68, -0.98, -1.77], "O207": [0.85, 2.69, 1.11], "O226": [-2.8, -1.08, -0.57], "O179": [0.65, -2.98, -0.48], "O205": [2.83, -1.55, -0.71], "Si120": [-0.31, -2.91, -1.82], "Si137": [2.23, -2.95, -0.15], "Si108": [0.94, 0.97, -3.49], "Si115": [-1.74, 2.96, -1.61], "O166": [2.52, -2.99, 1.41], "O229": [-0.87, -3.13, 2.52], "Si150": [-1.32, 1.32, 3.49], "Si155": [1.69, 3.86, 0.37], "Si157": [-3.93, -1.71, 0.37], "O193": [2.82, 3.11, -0.5], "Si130": [2.28, 0.24, 3.31], "O227": [-2.61, 3.34, -0.26], "O182": [-3.29, -2.5, 1.61], "O165": [-1.71, -0.14, 4.1], "O210": [0.07, 1.82, 4.14], "O170": [0.74, 4.77, -0.56], "O163": [2.63, 1.83, 3.51], "Si136": [-2.47, -3.37, 2.67], "Si118": [3.68, 2.95, -1.9]}, "top, those over 0.1 Å from the start": {"H233": [0.0, 0.0, 0.0], "H232": [-0.01, -0.58, 0.75], "Si142": [0.28, 0.98, 1.32], "Si116": [-0.42, 1.06, -1.66], "O171": [-1.18, 1.18, 1.96], "O175": [1.2, 0.13, 2.37], "Si114": [-1.68, -0.93, -1.88], "O207": [0.96, 2.41, 1.09], "O226": [-2.62, -1.03, -0.52], "O179": [0.61, -2.84, -0.48], "O205": [2.81, -1.45, -0.75], "Si137": [2.2, -2.84, -0.16], "Si108": [0.92, 1.01, -3.66], "Si115": [-1.83, 2.98, -1.75], "O166": [2.52, -2.82, 1.4], "Si155": [1.63, 3.7, 0.35], "Si157": [-3.83, -1.64, 0.34], "Si130": [2.35, 0.23, 3.51], "O227": [-2.67, 3.29, -0.35], "O210": [0.03, 1.88, 4.21], "O170": [0.59, 4.56, -0.52], "O163": [2.63, 1.83, 3.64]}, "end, those over 0.1 Å from the start": {"H233": [0.65, 1.25, -1.08], "H232": [0.06, -0.02, 0.38], "Si142": [0.23, 0.92, 1.48], "Si116": [-0.47, 1.1, -2.03], "O171": [-1.22, 1.29, 2.1], "O175": [1.03, 0.07, 2.61], "Si114": [-1.64, -0.94, -1.88], "O207": [0.94, 2.33, 1.11], "O226": [-2.58, -0.99, -0.53], "O179": [0.64, -2.87, -0.49], "O205": [2.82, -1.45, -0.78], "Si137": [2.22, -2.82, -0.16], "Si108": [0.94, 1.02, -3.92], "Si115": [-1.86, 3.03, -1.82], "O166": [2.53, -2.77, 1.4], "Si150": [-1.4, 1.36, 3.7], "Si155": [1.6, 3.62, 0.37], "Si157": [-3.79, -1.63, 0.32], "O193": [2.78, 3.04, -0.55], "Si130": [2.27, 0.21, 3.63], "O227": [-2.67, 3.26, -0.39], "O165": [-1.68, -0.14, 4.24], "O210": [-0.05, 1.97, 4.37], "O170": [0.56, 4.48, -0.51], "O163": [2.56, 1.81, 3.73]}}, "other_routes_in_r²SCAN": ["Its top lies 0.06 eV over the given one's."], "run_times": ["r²SCAN relaxation in our DFT code (231 atoms): 48 s on 16 vCPUs (AMD EPYC).", "r²SCAN single point with a search for lower states in our DFT code, 5 runs (230 to 232 atoms): 91 to 192 s each on 16 vCPUs (AMD EPYC, Intel Xeon, Intel Xeon 6975P-C).", "sketches of the reaction's routes from a model of springs: 4 s on 2 vCPUs (AMD EPYC).", "searches for saddles and their ends with a learned potential, and not DFT (232 atoms): 23 s on one shared H100.", "r²SCAN single point in our DFT code, 3 runs (232 atoms): 43 to 58 s each on 16 vCPUs (AMD EPYC, Intel Xeon).", "r²SCAN relaxation of a reaction's end in our DFT code, 5 runs (230 to 232 atoms): 66 to 172 s each on 16 vCPUs (AMD EPYC, AMD EPYC 9755, Intel Xeon).", "r²SCAN elastic band in our DFT code, 2 runs (232 atoms): 670 to 944 s each on 16 vCPUs (AMD EPYC).", "HSE06 relaxation in our DFT code (231 atoms): 241 s on 16 vCPUs (AMD EPYC).", "HSE06 single point with a search for lower states in our DFT code (231 atoms): 36 s on one H100.", "HSE06 relaxation of a reaction's end in our DFT code, 3 runs (230 to 232 atoms): 129 to 260 s each on 16 vCPUs (AMD EPYC, Intel Xeon).", "HSE06 elastic band in our DFT code (232 atoms): 1,536 s on 32 vCPUs (AMD EPYC).", "HSE06 single point with a search for lower states in our DFT code, 4 runs (230 to 232 atoms): 679 to 1,273 s each on 16 vCPUs (AMD EPYC, Intel Xeon).", "HISS single point with a search for lower states in our DFT code, 4 runs (230 to 232 atoms): 885 to 1,629 s each on 16 vCPUs (AMD EPYC, Intel Xeon).", "HISS single point with a search for lower states in our DFT code (231 atoms): 59 s on one H100.", "RPBE single point with a search for lower states in our DFT code, 5 runs (230 to 232 atoms): 56 to 208 s each on 16 vCPUs (AMD EPYC, Intel Xeon).", "r²SCAN+rVV10 single point with a search for lower states in our DFT code, 5 runs (230 to 232 atoms): 77 to 255 s each on 16 vCPUs (AMD EPYC, AMD EPYC 9755, Intel Xeon).", "r²SCAN displacements of hydrogen in our DFT code, 3 runs (232 atoms): 226 to 507 s each on 16 vCPUs (AMD EPYC, Intel Xeon, Intel Xeon 6975P-C)."]}